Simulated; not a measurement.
{"formula": "MgSiO3", "space_group": "C2/c", "property": "point defect", "of": {"defect": "Ce on Mg's site", "site": ["Mg", "4e", 0, 0.7286, 0.25]}, "method": {"name": "HSE06 supercell at one k-point, with the atoms held where r²SCAN left them after a search in PBEsol, and corrected for its size", "program": "VASP 6.6.1, with our DFT code for the band gap and the permittivities, and pydefect 0.10.1 for the correction", "known_error": "Levels of a 4f shell weren't checked against measurement, but in r²SCAN Eu's lay 1.1 and 2.9 eV nearer the valence band, in two crystals, than an empirical model of spectra puts them."}, "notes": ["The remaining notes are on the crystal's structure and ground state.", "A real form can lie above another if it is made at high pressure or temperature. DFT can also misrank two forms, as r²SCAN puts rutile above anatase, and hcp Co above bcc.", "The gap in r²SCAN is typically 20 to 30% too narrow, by our tests."], "caution": "Some of these results are doubtful; see the notes after them.", "structure": {"cell": {"a": 9.39, "b": 8.818, "c": 4.993, "beta": 102.45}, "sites": [["Mg", "4e", 0, 0.0958, 0.25], ["Mg", "4e", 0, 0.7286, 0.25], ["Si", "8f", 0.2017, 0.4095, 0.2853], ["O", "8f", 0.1211, 0.2656, 0.1322], ["O", "8f", 0.1218, 0.0916, 0.6408], ["O", "8f", 0.1469, 0.4419, 0.5785]], "relaxed_in": "r²SCAN", "starting_structure": "a calculated one from the Materials Project"}, "values": {"stable_charges": null, "transition_levels": null}, "ground_state": {"method": "r²SCAN", "program": "our DFT code", "energy_above_hull_meV_per_atom": 9, "magnetic_order": "none"}, "notes_on_the_results": {"notes": ["Charges from +2 to −4 were calculated, in a supercell of 80 atoms whose images lie 9.6 Å apart. There, at one mean-value k-point, away from Γ, VASP relaxed 31 defect structures with PBEsol, and then, with r²SCAN, the best at each charge that the defect held. A relaxation stops, often at its first step in the second functional, once it is predicted to gain under 4 meV more in the first or 8 meV in the second, and that gain is counted. One that runs out of steps may have up to 50 meV left. The size correction (after Kumagai and Oba) uses a static permittivity of 6.1 to 8.3 by axis. Of two sites it is on the one that is lowest at a charge of +2, by 0.66 eV in PBEsol. Its other charges were started only there, and on another site its levels may differ.", "VASP then ran HSE06 on six of the defect's structures and on the perfect cell, with the atoms held. Those are the states that were stable in r²SCAN or might become so, with any other spin that lay lowest in PBEsol but that neither of the two could hold, and the hybrid hasn't tested any other charge. The valence-band top is the perfect cell's highest level, moved by r²SCAN's step from its k-point to the true top, and the gap of 6.6 eV is HSE06's by our DFT code.", "Its levels in HSE06 aren't settled, since not every run finished soundly.", "Counting from the valence-band top, the study from r²SCAN's energies, in the same gap, has (+2/+1) at 2.08 eV; (+1/−1) at 5.99 eV; (−1/−3) at 6.33 eV.", "These further numbers aren't settled. By HSE06's own states, at +2, +1, −1, −2 and −3, (+2/+1) lies 1.55 eV above the valence-band top, (+1/−1) lies 0.63 eV below the conduction-band bottom and (−1/−3) lies 0.32 eV below the conduction-band bottom.", "The remaining notes are on the crystal's structure and ground state.", "The crystal lies 9 meV per atom above another structure of this formula, a measured one (COD 1548551) in space group P2_1/c."]}, "run_times": {"this_property": ["Our DFT code, r²SCAN single point (20 atoms, 48 k-points): 9 s on 4 vCPUs (AMD EPYC).", "Our DFT code, HSE06 single point with band energies (20 atoms, 36 k-points, bands at 1 k-point): 38 s on 16 vCPUs (AMD EPYC).", "Our DFT code, r²SCAN single point with band energies (20 atoms, 90 k-points, bands at 4 k-points): 12 s on 4 vCPUs (AMD EPYC).", "Our DFT code, r²SCAN DFPT Γ-point phonons, permittivity and Born charges with their ground state (20 atoms, 48 k-points, further k-points of its own for the field's response): 43 s on 16 vCPUs (AMD EPYC).", "pydefect, finite-size charge corrections, 37 runs: 2 to 4 s each on 4 vCPUs, summing to 92 s.", "Its runs, timed or not, include those on the perfect crystal, and the semilocal search for the defect's structures."]}}